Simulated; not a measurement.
{"formula": "Sr2Pd6SnAs", "space_group": "R-3m", "property": "relaxed structure and formation energy", "method": {"name": "r²SCAN", "program": "dft", "known_error": "On alloys and other crystals with few anions or none in our tests, it missed measured formation enthalpies by 0.05 eV per atom and volumes by 1.5% on average. Its competing phases and elements may have used any of our builds. Put on one zero, their energies agreed within 0.13 meV per atom in nine of ten, but about one magnetic run in fifty ended in another state."}, "notes": ["A learned potential took the relaxation's first steps, and DFT finished it. No distortion of lower symmetry was looked for, except any that an order of spins or orbitals brings, so the crystal may be unstable against one.", "The values with spin–orbit coupling rest on a further run, with no atom moved. All the others leave it out.", "The hull is built from a list of measured and predicted phases of these elements, in the same method. Most of those were relaxed by a learned potential and then loosely by DFT, which in a few left the potential's cell as it was.", "In our tests the cohesive energies of 22 transition metals missed by 0.4 eV per atom on average, and a compound carries its elements' errors in proportion.", "The states at the Fermi level are averaged over about 0.1 eV.", "Our list of phases has no other structure of this formula, so none was compared.", "r²SCAN puts grey tin, the reference for Sn, about 0.1 eV per atom too far below white tin, the metal (against the real difference in Mehl et al., arXiv:2010.07168). So a metal's formation energy can be about 0.1 eV too high for each Sn atom, as our fit to measured intermetallics also finds, with a wide scatter. That changes its energy above the hull only where elemental Sn is a competing phase."], "structure": {"cell": {"a": 6.639, "c": 17.549}, "sites": [["Sr", "6c", 0, 0, 0.2776], ["Pd", "18h", 0.139, 0.861, 0.1166], ["Sn", "3a", 0, 0, 0], ["As", "3b", 0, 0, 0.5]], "relaxed_in": "r²SCAN", "before_relaxation": {"source": "a calculated one from the Alexandria database", "space_group": "R-3m", "cell": {"a": 6.689, "c": 17.788}, "sites": [["Sr", "6c", 0, 0, 0.2757], ["Pd", "18h", 0.1394, 0.8606, 0.1161], ["Sn", "3a", 0, 0, 0], ["As", "3b", 0, 0, 0.5]]}}, "values": {"formation_energy_eV_per_atom": -0.639, "energy_above_hull_meV_per_atom": 87, "cohesive_energy_eV_per_atom": 4.07, "band_gap_eV": 0.0, "states_at_fermi_level_per_eV_per_atom": 0.42, "unenhanced_sommerfeld_coefficient_mJ_per_K2_per_mol_of_atoms": 0.98, "density_g_per_cm3": 7.49, "volume_Å3_per_atom": 22.33, "magnetic_order": "none", "formation_energy_with_spin_orbit_eV_per_atom": -0.635, "band_gap_with_spin_orbit_eV": 0.0, "states_at_fermi_level_with_spin_orbit_per_eV_per_atom": 0.4, "dimensions_of_bonding": 3, "is_polar": false, "nearest_neighbours_Å": {"Pd–As": 2.4, "Pd–Sn": 2.6, "Sr–Pd": 3.25}, "neighbours": {"Sr": "12 Pd (3 at 3.25, 6 at 3.50 and 3 at 3.76 Å), 1 As at 3.90 Å and 3 Sn at 3.96 Å [3 more As at 4.30 Å]", "Pd": "1 As at 2.40 Å, 1 Sn at 2.60 Å, 4 Pd (2 at 2.77 and 2 at 2.84 Å) and 4 Sr (1 at 3.25, 2 at 3.50 and 1 at 3.76 Å)", "Sn": "6 Pd at 2.60 Å and 6 Sr at 3.96 Å [distorted icosahedron]", "As": "6 Pd at 2.40 Å and 2 Sr at 3.90 Å"}, "lowest_mixture_of_other_formulas": [{"formula": "Sr2Pd9Sn3", "space_group": "Cmcm", "share_of_atoms": 0.467, "formation_energy_eV_per_atom": -0.64, "structure_is_by_analogy": true}, {"formula": "SrPd3As", "space_group": "I4_1md", "share_of_atoms": 0.333, "formation_energy_eV_per_atom": -0.761, "structure_is_by_analogy": true}, {"formula": "SrPd2", "space_group": "Fd-3m", "share_of_atoms": 0.1, "formation_energy_eV_per_atom": -0.661, "structure_is_from": "the Materials Project"}, {"formula": "SrPdAs", "space_group": "I4_1md", "share_of_atoms": 0.1, "formation_energy_eV_per_atom": -1.082, "structure_is_from": "OQMD"}], "energy_above_that_mixture_meV_per_atom": 87}, "notes_on_the_results": {"notes": ["The formation energy is relative to fcc Sr (ferromagnetic in r²SCAN, unlike the real metal; the moments lower that metal by about 8 meV per Sr atom), fcc Pd (ferromagnetic in r²SCAN, unlike the real metal; the moments lower that metal by about 10 meV per Pd atom), grey Sn and black As (not its usual form).", "No lower state came from starting with parallel spins."]}, "run_times": {"relaxation_and_ground_state": ["The learned potential PET-MAD, first guess at the structure, which DFT may not use (10 atoms): 14 s on 4 vCPUs (Intel Xeon).", "r²SCAN single point, 5 runs (10 atoms): from 17 s (162 k-points, spin-polarised, light settings) to 40 s (432 k-points) on 4 vCPUs (Intel Xeon), summing to 2.4 min.", "r²SCAN relaxation (10 atoms, 6×6×6 k-mesh, 7 steps): 19 s on 16 vCPUs (Intel Xeon).", "r²SCAN single point with band energies (10 atoms, 6×6×6 k-mesh, bands at 111 k-points): 18 s on 16 vCPUs (Intel Xeon).", "r²SCAN single point with density of states (10 atoms, 108 k-points, 864-point k-mesh for the density of states): 14 s on 16 vCPUs (Intel Xeon).", "r²SCAN+SOC single point with density of states (10 atoms, 108 k-points, 864-point k-mesh for the density of states): 35 s on 16 vCPUs (Intel Xeon).", "Together these used 33 vCPU-minutes."]}}